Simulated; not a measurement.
{"formula": "Sr7Zr(BO3)6", "space_group": "R-3", "property": "infrared spectrum", "method": {"name": "r²SCAN, from the harmonic vibrations at Γ and the Born charges", "program": "dft", "known_error": "In our tests of r²SCAN on 200 measured infrared and Raman lines of 41 crystals, half of the frequencies were within 1.6% and nine in ten within 7%, soft ones worst, but no intensity was compared with a measurement."}, "notes": ["By symmetry, the optical modes are 15Ag + 15Eg, seen in Raman spectra alone; and 16Au + 16Eu, seen in infrared spectra alone.", "Only a few kinds of bond are examined in naming a mode's motion, so it may also stretch others.", "The lines are at their harmonic, transverse frequencies. Stability away from Γ wasn't calculated. Intensities are areas, averaged over directions and for a mole of the formula as it's written. A relative one has the largest as 100, and is null where symmetry forbids the line. Brackets give the direction of the field that is absorbed. Only the main shares of the kinetic energy are given.", "The remaining notes are on the crystal's structure and ground state.", "The gap in r²SCAN is typically 20 to 30% too narrow, by our tests."], "caution": "Some of these results are doubtful; see the notes after them.", "structure": {"cell": {"a": 12.511, "c": 9.448}, "sites": [["Sr", "3a", 0, 0, 0], ["Sr", "18f", 0.0415, 0.4618, 0.3177], ["Zr", "3b", 0, 0, 0.5], ["B", "18f", 0.055, 0.1997, 0.2426], ["O", "18f", 0.0093, 0.7441, 0.7973], ["O", "18f", 0.0423, 0.1575, 0.3837], ["O", "18f", 0.0501, 0.8678, 0.1564]], "relaxed_in": "r²SCAN", "starting_structure": "a calculated one from the Materials Cloud three-dimensional crystals database, as copied in the data set Massive Atomic Diversity"}, "values": {"infrared_active_lines": 32, "strongest_line_cm-1": 1150, "its_intensity_km_per_mol": 6712, "total_intensity_km_per_mol": 25392, "highest_polar_longitudinal_frequency_cm-1": 1393, "lines": [{"frequency_cm-1": 56, "symmetry": "Ag", "relative_intensity": null, "raman_active": true, "kinetic_energy": "Sr 63%, O 36%"}, {"frequency_cm-1": 68, "symmetry": "Au (∥ c)", "relative_intensity": 0, "raman_active": false, "kinetic_energy": "Sr 72%, O 27%"}, {"frequency_cm-1": 90, "symmetry": "Eu (⊥ c)", "relative_intensity": 0, "raman_active": false, "kinetic_energy": "Sr 87%"}, {"frequency_cm-1": 100, "symmetry": "Eu (⊥ c)", "relative_intensity": 1, "raman_active": false, "kinetic_energy": "Sr 74%, O 20%"}, {"frequency_cm-1": 100, "symmetry": "Eg", "relative_intensity": null, "raman_active": true, "kinetic_energy": "Sr 91%"}, {"frequency_cm-1": 102, "symmetry": "Au (∥ c)", "relative_intensity": 2, "raman_active": false, "kinetic_energy": "Sr 74%, O 22%"}, {"frequency_cm-1": 104, "symmetry": "Ag", "relative_intensity": null, "raman_active": true, "kinetic_energy": "Sr 68%, O 28%"}, {"frequency_cm-1": 119, "symmetry": "Eg", "relative_intensity": null, "raman_active": true, "kinetic_energy": "Sr 77%, O 21%"}, {"frequency_cm-1": 131, "symmetry": "Eu (⊥ c)", "relative_intensity": 8, "raman_active": false, "kinetic_energy": "Sr 39%, O 37%, Zr 22%"}, {"frequency_cm-1": 138, "symmetry": "Ag", "relative_intensity": null, "raman_active": true, "kinetic_energy": "Sr 71%, O 25%"}, {"frequency_cm-1": 141, "symmetry": "Au (∥ c)", "relative_intensity": 1, "raman_active": false, "kinetic_energy": "Sr 78%"}, {"frequency_cm-1": 147, "symmetry": "Ag", "relative_intensity": null, "raman_active": true, "kinetic_energy": "Sr 53%, O 41%"}, {"frequency_cm-1": 148, "symmetry": "Eu (⊥ c)", "relative_intensity": 0, "raman_active": false, "kinetic_energy": "Sr 48%, O 45%"}, {"frequency_cm-1": 148, "symmetry": "Eg", "relative_intensity": null, "raman_active": true, "kinetic_energy": "Sr 57%, O 40%"}, {"frequency_cm-1": 155, "symmetry": "Au (∥ c)", "relative_intensity": 4, "raman_active": false, "kinetic_energy": "Sr 39%, O 32%, Zr 25%"}, {"frequency_cm-1": 156, "symmetry": "Ag", "relative_intensity": null, "raman_active": true, "kinetic_energy": "O 70%, Sr 28%", "motion": "turns BO₃ groups"}, {"frequency_cm-1": 168, "symmetry": "Eg", "relative_intensity": null, "raman_active": true, "kinetic_energy": "O 55%, Sr 36%"}, {"frequency_cm-1": 171, "symmetry": "Eu (⊥ c)", "relative_intensity": 14, "raman_active": false, "kinetic_energy": "O 66%, Sr 26%"}, {"frequency_cm-1": 193, "symmetry": "Au (∥ c)", "relative_intensity": 1, "raman_active": false, "kinetic_energy": "O 81%", "motion": "shifts BO₃ groups"}, {"frequency_cm-1": 195, "symmetry": "Eg", "relative_intensity": null, "raman_active": true, "kinetic_energy": "O 73%, Sr 23%", "motion": "turns BO₃ groups"}, {"frequency_cm-1": 196, "symmetry": "Eu (⊥ c)", "relative_intensity": 10, "raman_active": false, "kinetic_energy": "O 60%, Sr 31%"}, {"frequency_cm-1": 212, "symmetry": "Au (∥ c)", "relative_intensity": 0, "raman_active": false, "kinetic_energy": "O 52%, Sr 31%"}, {"frequency_cm-1": 223, "symmetry": "Au (∥ c)", "relative_intensity": 9, "raman_active": false, "kinetic_energy": "O 60%, Sr 22%", "motion": "shifts BO₃ groups"}, {"frequency_cm-1": 228, "symmetry": "Ag", "relative_intensity": null, "raman_active": true, "kinetic_energy": "O 87%", "motion": "turns BO₃ groups"}, {"frequency_cm-1": 231, "symmetry": "Eu (⊥ c)", "relative_intensity": 3, "raman_active": false, "kinetic_energy": "O 78%, Sr 16%", "motion": "turns BO₃ groups"}, {"frequency_cm-1": 232, "symmetry": "Eg", "relative_intensity": null, "raman_active": true, "kinetic_energy": "O 86%", "motion": "turns BO₃ groups"}, {"frequency_cm-1": 243, "symmetry": "Au (∥ c)", "relative_intensity": 0, "raman_active": false, "kinetic_energy": "O 80%", "motion": "turns BO₃ groups"}, {"frequency_cm-1": 248, "symmetry": "Ag", "relative_intensity": null, "raman_active": true, "kinetic_energy": "O 78%", "motion": "shifts BO₃ groups"}, {"frequency_cm-1": 252, "symmetry": "Eu (⊥ c)", "relative_intensity": 13, "raman_active": false, "kinetic_energy": "O 66%"}, {"frequency_cm-1": 262, "symmetry": "Eg", "relative_intensity": null, "raman_active": true, "kinetic_energy": "O 86%", "motion": "shifts BO₃ groups"}, {"frequency_cm-1": 283, "symmetry": "Eg", "relative_intensity": null, "raman_active": true, "kinetic_energy": "O 88%", "motion": "turns BO₃ groups"}, {"frequency_cm-1": 292, "symmetry": "Eu (⊥ c)", "relative_intensity": 0, "raman_active": false, "kinetic_energy": "O 77%", "motion": "turns BO₃ groups"}, {"frequency_cm-1": 305, "symmetry": "Au (∥ c)", "relative_intensity": 2, "raman_active": false, "kinetic_energy": "O 82%", "motion": "turns BO₃ groups"}, {"frequency_cm-1": 322, "symmetry": "Eg", "relative_intensity": null, "raman_active": true, "kinetic_energy": "O 89%", "motion": "shifts BO₃ groups"}, {"frequency_cm-1": 334, "symmetry": "Ag", "relative_intensity": null, "raman_active": true, "kinetic_energy": "O 90%", "motion": "turns BO₃ groups"}, {"frequency_cm-1": 336, "symmetry": "Au (∥ c)", "relative_intensity": 20, "raman_active": false, "kinetic_energy": "O 75%, Zr 18%"}, {"frequency_cm-1": 347, "symmetry": "Eu (⊥ c)", "relative_intensity": 20, "raman_active": false, "kinetic_energy": "O 65%, Zr 30%"}, {"frequency_cm-1": 370, "symmetry": "Ag", "relative_intensity": null, "raman_active": true, "kinetic_energy": "O 89%"}, {"frequency_cm-1": 575, "symmetry": "Ag", "relative_intensity": null, "raman_active": true, "kinetic_energy": "O 92%", "motion": "bends BO₃ groups"}, {"frequency_cm-1": 576, "symmetry": "Au (∥ c)", "relative_intensity": 0, "raman_active": false, "kinetic_energy": "O 90%", "motion": "bends BO₃ groups"}, {"frequency_cm-1": 577, "symmetry": "Eg", "relative_intensity": null, "raman_active": true, "kinetic_energy": "O 90%", "motion": "bends BO₃ groups"}, {"frequency_cm-1": 579, "symmetry": "Eu (⊥ c)", "relative_intensity": 3, "raman_active": false, "kinetic_energy": "O 91%", "motion": "bends BO₃ groups"}, {"frequency_cm-1": 611, "symmetry": "Au (∥ c)", "relative_intensity": 0, "raman_active": false, "kinetic_energy": "O 88%", "motion": "bends BO₃ groups"}, {"frequency_cm-1": 619, "symmetry": "Eg", "relative_intensity": null, "raman_active": true, "kinetic_energy": "O 88%", "motion": "bends BO₃ groups"}, {"frequency_cm-1": 627, "symmetry": "Eu (⊥ c)", "relative_intensity": 2, "raman_active": false, "kinetic_energy": "O 88%", "motion": "bends BO₃ groups"}, {"frequency_cm-1": 628, "symmetry": "Ag", "relative_intensity": null, "raman_active": true, "kinetic_energy": "O 82%, B 18%", "motion": "bends BO₃ groups"}, {"frequency_cm-1": 743, "symmetry": "Eu (⊥ c)", "relative_intensity": 15, "raman_active": false, "kinetic_energy": "B 80%, O 20%", "motion": "bends BO₃ groups"}, {"frequency_cm-1": 749, "symmetry": "Au (∥ c)", "relative_intensity": 0, "raman_active": false, "kinetic_energy": "B 79%, O 21%", "motion": "bends BO₃ groups"}, {"frequency_cm-1": 760, "symmetry": "Eg", "relative_intensity": null, "raman_active": true, "kinetic_energy": "B 78%, O 22%", "motion": "bends BO₃ groups"}, {"frequency_cm-1": 766, "symmetry": "Ag", "relative_intensity": null, "raman_active": true, "kinetic_energy": "B 76%, O 24%", "motion": "bends BO₃ groups"}, {"frequency_cm-1": 926, "symmetry": "Au (∥ c)", "relative_intensity": 12, "raman_active": false, "kinetic_energy": "O 95%", "motion": "stretches B–O"}, {"frequency_cm-1": 936, "symmetry": "Eu (⊥ c)", "relative_intensity": 4, "raman_active": false, "kinetic_energy": "O 97%", "motion": "stretches B–O"}, {"frequency_cm-1": 939, "symmetry": "Eg", "relative_intensity": null, "raman_active": true, "kinetic_energy": "O 97%", "motion": "stretches B–O"}, {"frequency_cm-1": 967, "symmetry": "Ag", "relative_intensity": null, "raman_active": true, "kinetic_energy": "O 100%", "motion": "stretches B–O symmetrically"}, {"frequency_cm-1": 1150, "symmetry": "Au (∥ c)", "relative_intensity": 100, "raman_active": false, "kinetic_energy": "B 72%, O 27%", "motion": "stretches B–O antisymmetrically"}, {"frequency_cm-1": 1154, "symmetry": "Eg", "relative_intensity": null, "raman_active": true, "kinetic_energy": "B 70%, O 30%", "motion": "stretches B–O antisymmetrically"}, {"frequency_cm-1": 1185, "symmetry": "Eu (⊥ c)", "relative_intensity": 33, "raman_active": false, "kinetic_energy": "B 70%, O 29%", "motion": "stretches B–O antisymmetrically"}, {"frequency_cm-1": 1266, "symmetry": "Ag", "relative_intensity": null, "raman_active": true, "kinetic_energy": "B 66%, O 33%", "motion": "stretches B–O antisymmetrically"}, {"frequency_cm-1": 1337, "symmetry": "Eu (⊥ c)", "relative_intensity": 96, "raman_active": false, "kinetic_energy": "B 74%, O 26%", "motion": "stretches B–O antisymmetrically"}, {"frequency_cm-1": 1348, "symmetry": "Ag", "relative_intensity": null, "raman_active": true, "kinetic_energy": "B 74%, O 26%", "motion": "stretches B–O antisymmetrically"}, {"frequency_cm-1": 1357, "symmetry": "Eg", "relative_intensity": null, "raman_active": true, "kinetic_energy": "B 73%, O 27%", "motion": "stretches B–O antisymmetrically"}, {"frequency_cm-1": 1367, "symmetry": "Au (∥ c)", "relative_intensity": 2, "raman_active": false, "kinetic_energy": "B 73%, O 27%", "motion": "stretches B–O antisymmetrically"}]}, "ground_state": {"method": "r²SCAN", "program": "dft", "energy_above_hull_meV_per_atom": 0, "magnetic_order": "none"}, "notes_on_the_results": {"notes": ["The second strongest line, at 1337 cm⁻¹, is 96% as strong as the strongest, so a small error could make them change places.", "The Born charges, as means over directions and each element's atoms, are 2.48 for Sr, 5.08 for Zr, 2.08 for B and −1.94 for O. A line's dipole needn't follow from the mean Born charges, since their principal values run from 0.54 to 3.04 for B and from −3.52 to −1.28 for O."]}, "run_times": {"this_property": ["r²SCAN DFPT Γ-point phonons, permittivity and Born charges with their ground state (32 atoms, 3×3×3 k-mesh, further k-points of its own for the field's response): 60 s on 16 vCPUs (AMD EPYC)."]}}